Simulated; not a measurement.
{"title": "B(CH₃)₃(g) → B(CH₃)₂* + CH₃*, at an atom of a step's edge and a top atom bonded to it (bare C and bare Si) on otherwise H-covered 4H-SiC(0001) with bilayer steps", "sort": "dissociative adsorption", "process": "epitaxy on 4H-SiC from the vapour, or its doping, pretreatment or contamination", "equation": "B(CH₃)₃(g) → B(CH₃)₂* + CH₃*", "surface": "H-covered 4H-SiC(0001) with bilayer steps: the face that ends in Si, with a strip of the top bilayer, four zigzag chains wide, that runs along ⟨11-20⟩ and repeats every eight. The slab is two atomic layers thinner between the strips. The site is at the edge that ends in atoms with one dangling bond each. At the other edge, a top atom of Si is bonded to the lower terrace, and one of C bears two H. The terraces are far narrower than an off-axis wafer's, and only one of the polytype's two sorts of bilayer is on top. Each dangling bond bears H, except at the reacting site. The site is an atom of a step's edge and a top atom bonded to it (C and Si), which are bare. What it costs to uncover a site isn't counted. In the equation, * marks a group on the surface.", "molecules": ["trimethylborane"], "series": [{"series": "dissociative adsorption, as the site changes (reaction: B(CH₃)₃(g) → B(CH₃)₂* + CH₃*; crystal: 4H-SiC; face: (0001) with bilayer steps; cover of the other sites: H)", "what_changes": "the site", "here": "at an atom of a step's edge and a top atom bonded to it (bare C and bare Si)"}, {"series": "dissociative adsorption, as the reaction changes (crystal: 4H-SiC; face: (0001) with bilayer steps; cover of the other sites: H; at an atom of a step's edge and a top atom bonded to it (bare C and bare Si))", "what_changes": "the reaction", "here": "B(CH₃)₃(g) → B(CH₃)₂* + CH₃*"}, {"series": "dissociative adsorption, as the face changes (reaction: B(CH₃)₃(g) → B(CH₃)₂* + CH₃*; crystal: 4H-SiC; cover of the other sites: H; site: an atom of a step's edge and a top atom bonded to it)", "what_changes": "the face", "here": "(0001) with bilayer steps, at an atom of a step's edge and a top atom bonded to it (bare C and bare Si)"}], "method": {"slab": "The slab has 6 atomic layers, and was built at the bulk's r²SCAN+rVV10 lattice constants. Its lowest two layers are held, as is the underside's ending of H. The top's reconstruction and cover were chosen, and weren't tested against others. For this record DFT relaxed all but the 96 held atoms of the slab's 222 (Si₈₀C₈₀H₆₂), in a periodic cell of 12.30 by 21.30 Å at 90° (2.62 nm²) that is 22.5 Å high.", "dft": "Plane-wave PAW DFT in our DFT code, with a cutoff of 510 eV (around which the plane waves fade out), the single k-point (0.25, 0.25), Gaussian smearing of 0.02 eV and a dipole correction. Each gas is one molecule in a box, at the same cutoff. Structures were converged on r²SCAN+rVV10's own forces, to 0.03 eV/Å unless a doubt says otherwise, by our optimiser, in which a learned potential only chooses the next point. Each energy is then a single point with a search for lower electronic states, magnetic ones included. The values in HSE06-D3(BJ), rev-vdW-DF2, RPBE and ωB97M-V are such single points on r²SCAN+rVV10's structures, and not those methods' own minima or saddles. RPBE has no dispersion term, so can put a state that dispersion binds, as it does a large adsorbed molecule, far too high.", "search": "Paths were searched with the potential PET-MAD (PET-MAD-S 1.6, learned from r²SCAN without spin), with D3(BJ) added. From 2 choices of reacting atoms it relaxed 98 poses with the bonds half made, tried to climb from 7 of them to saddles, and drove the bonds from 10 other starts, and found 7 paths, repeats included. The choices were of these sorts: B(CH₃)₂ goes to the C atom and CH₃ to the Si atom; B(CH₃)₂ goes to the Si atom and CH₃ to the C atom. One of the lowest paths was then tried in DFT. Each saddle has a negative curvature in DFT, and was followed down on both sides. A lower path, or another reaction altogether, may exist. Any barrier between the gas and the path's start wasn't searched for in DFT.", "zero_point_terms": "They are harmonic, from the vibrations of 15 atoms at and around the reacting bonds, with all the others held. Each is for r²SCAN+rVV10's own states, and needn't suit a method whose value is between others. None is given for a value whose free molecule isn't wholly among those atoms. ", "warnings": "The optimiser's points go through the program's interface for dynamics, which can warn of a trajectory's energy whenever the search jumps to an unrelated structure. A real change of electronic state at a given structure shows against its single point, and is then listed as a doubt."}, "known_errors": ["This sort of step missed our check against measurements. Against 3 measured activation energies of hydrides' and HCl's sticking on Si(001) and Ge(001), with zero-point terms added and the lowest of our mechanisms for each, r²SCAN+rVV10 was off by 0.33 eV on average (98% of their mean size), and too low in each. On the same structures the error was 0.26 eV (77%) in HSE06-D3(BJ), 0.21 eV (62%) in rev-vdW-DF2, 0.19 eV (57%) in RPBE. An apparent activation energy of sticking is only a rough measure of the saddle's energy from the gas.", "In 94 random steps of this kind, a second search with two to four times the tries found a path more than 0.1 eV lower, or one with no barrier, in 6, where barriers averaged 1.0 eV. Six slower ones hadn't ended, and neither search can find a mechanism that wasn't among its routes.", "On our structures, mostly of non-metals, VASP's single points repeated 133 of r²SCAN+rVV10's barriers to 0.008 eV on average (1% of their mean size), and 159 reaction energies to 0.012 eV (1%). A finer k-mesh moved such values by under 0.01 eV on average (under 1%), and by 0.17 eV at most.", "Energies are electronic ones, extrapolated to no smearing, with no zero-point, thermal or entropy terms and no spin–orbit coupling. They hold for this slab and coverage, and the slab's size wasn't varied for this case."], "reacting_bonds": {"site_and_mechanism": "B(CH₃)₂ goes to the C atom and CH₃ to the Si atom", "bonds_to_form": ["B223–C30", "C224–Si15"], "bonds_to_break": ["B223–C224"]}, "outcome": "One saddle was found on the path.", "values": [{"quantity": "barrier", "definition": "The energy of the saddle less that of the path's start.", "eV": {"r²SCAN+rVV10": 0.1, "HSE06-D3(BJ)": 0.04, "rev-vdW-DF2": 0.1, "RPBE": 0.35, "ωB97M-V": 0.11}, "agreement": "The slab's 4 methods with dispersion span 0.07 eV.", "zero_point_term_to_add_eV": {"r²SCAN+rVV10": -0.03}}, {"quantity": "saddle's energy from the gas", "definition": "The energy of the saddle less that of the reactants apart. It's negative where the saddle lies below the gas's level.", "eV": {"r²SCAN+rVV10": -0.39, "HSE06-D3(BJ)": -0.53, "rev-vdW-DF2": -0.35, "RPBE": 0.63, "ωB97M-V": -0.5}, "agreement": "The slab's 4 methods with dispersion agree on the sign, and span 0.18 eV, or 46% of r²SCAN+rVV10's value. RPBE, without dispersion, has the opposite sign to r²SCAN+rVV10."}, {"quantity": "reverse barrier", "definition": "The energy of the saddle less that of the path's end.", "eV": {"r²SCAN+rVV10": 2.11, "HSE06-D3(BJ)": 2.12, "rev-vdW-DF2": 1.98, "RPBE": 1.76, "ωB97M-V": 2.19}, "agreement": "The slab's 4 methods with dispersion span 0.21 eV, or 10% of r²SCAN+rVV10's value.", "zero_point_term_to_add_eV": {"r²SCAN+rVV10": -0.05}}, {"quantity": "largest rise", "definition": "Each method's own largest rise from one state to a later one, between the reactants and the products, among the states that it calculated. In r²SCAN+rVV10 it's from the path's start to the saddle.", "eV": {"r²SCAN+rVV10": 0.1, "HSE06-D3(BJ)": 0.04, "rev-vdW-DF2": 0.1, "RPBE": 0.63, "ωB97M-V": 0.11}, "agreement": "The slab's 4 methods with dispersion span 0.07 eV.", "zero_point_term_to_add_eV": {"r²SCAN+rVV10": -0.03}}, {"quantity": "adsorption energy", "definition": "The energy of the path's start less that of the reactants apart. It's negative where the gas binds, before it reacts. Only places near the reacting sites were searched.", "eV": {"r²SCAN+rVV10": -0.49, "HSE06-D3(BJ)": -0.57, "rev-vdW-DF2": -0.45, "RPBE": 0.28, "ωB97M-V": -0.61}, "agreement": "The slab's 4 methods with dispersion agree on the sign, and span 0.16 eV, or 33% of r²SCAN+rVV10's value. RPBE, without dispersion, has the opposite sign to r²SCAN+rVV10."}, {"quantity": "reaction energy", "definition": "The energy of the path's end less that of the reactants apart. It's negative where the step releases energy. The product is the minimum in which this path ends, and may not be the lowest.", "eV": {"r²SCAN+rVV10": -2.49, "HSE06-D3(BJ)": -2.66, "rev-vdW-DF2": -2.33, "RPBE": -1.14, "ωB97M-V": -2.69}, "agreement": "The slab's 4 methods with dispersion agree on the sign, and span 0.36 eV, or 14% of r²SCAN+rVV10's value. RPBE, without dispersion, has the same sign as r²SCAN+rVV10."}], "notes": ["No rate is given, since the barrier or the vibrations that were calculated don't support one."], "states": {"about": "All of these are r²SCAN+rVV10's, unless a key names another method. An atom's number is its place in the cell, and a bonded neighbour is any atom within about 1.3 times the sum of the covalent radii, which at a saddle can be a mere contact. Energies count from the surface before the step, with any arriving gas far away. An imaginary wavenumber is from DFT's curvature along a direction that the optimiser's model gave, so its size is a lower limit. Stiff vibrations are the harmonic ones above 1300 cm⁻¹, of the atoms around the reacting bonds alone. Bader's charges are left out where their basins were doubtful, and on a slab with covalent bonds between like atoms, where their signs can mislead. Löwdin's are on another scale, and are too positive by the electrons that their orbitals miss, as their mean shows. A slab's gap and edges are those of the whole thin slab at its k-points, surface states and underside included, so they aren't the material's own. Those points omit Γ, so they can overstate even the slab's gap, and serve only to compare states. Where a molecule has no bound empty level, its LUMO is a state of its box. The dipole is the whole cell's, and is positive where its positive end is on top.", "in_order": [{"state": "the surface before the step", "is": "a minimum", "bonded_neighbours_Å": {"Si15": "C30 1.73, C31 1.83, C27 1.84", "C30": "Si15 1.73, Si14 1.83, Si46 1.84"}, "loewdin_charges_e": {"Si15": 1.16, "C30": -1.04, "mean of all atoms": 0.04}, "gap_eV": {"r²SCAN+rVV10": 2.05, "HSE06-D3(BJ)": 2.69}, "band_edges_from_the_vacuum_eV": {"r²SCAN+rVV10": {"highest_filled": -5.47, "lowest_empty": -3.43}, "HSE06-D3(BJ)": {"highest_filled": -5.84, "lowest_empty": -3.14}}, "dipole_e_Å": -2.35}, {"state": "the arriving gas", "is": "a molecule of BC₃H₉", "lengths_Å": {"B223–C224": 1.57}, "stiff_vibrations_per_cm": [1317, 1442, 1470, 2993, 3061, 3101], "bonded_neighbours_Å": {"B223": "C232 1.57, C228 1.57, C224 1.57", "C224": "H226 1.09, H227 1.09, H225 1.10, B223 1.57"}, "loewdin_charges_e": {"B223": 0.45, "C224": -0.63, "mean of all atoms": 0.03}, "homo_lumo_gap_eV": {"r²SCAN+rVV10": 6.68, "HSE06-D3(BJ)": 7.56}}, {"state": "the path's start", "is": "a minimum", "energy_eV": -0.49, "lengths_Å": {"B223–C30": 3.45, "C224–Si15": 2.87, "B223–C224": 1.58}, "stiff_vibrations_per_cm": [1444, 1450, 2951, 2987, 3074], "bonded_neighbours_Å": {"Si15": "C30 1.74, C31 1.83, C27 1.85", "C30": "Si15 1.74, Si14 1.83, Si46 1.84", "B223": "C232 1.56, C228 1.57, C224 1.58", "C224": "H225 1.09, H226 1.10, H227 1.10, B223 1.58"}, "loewdin_charges_e": {"Si15": 1.17, "C30": -1.05, "B223": 0.42, "C224": -0.62, "mean of all atoms": 0.04}, "gap_eV": {"r²SCAN+rVV10": 2.36, "HSE06-D3(BJ)": 2.98}, "dipole_e_Å": -2.15}, {"state": "the saddle", "is": "a saddle", "energy_eV": -0.39, "lengths_Å": {"B223–C30": 2.55, "C224–Si15": 2.41, "B223–C224": 1.62}, "angles_deg": {"C224–B223–C30": 90, "B223–C224–Si15": 84}, "imaginary_wavenumber_per_cm": 111, "stiff_vibrations_per_cm": [1311, 1410, 1468, 2830, 2979, 3093], "bonded_neighbours_Å": {"Si15": "C30 1.76, C31 1.84, C27 1.86, C224 2.41", "C30": "Si15 1.76, Si14 1.84, Si46 1.86", "B223": "C232 1.58, C228 1.58, C224 1.62", "C224": "H225 1.09, H227 1.10, H226 1.12, B223 1.62, Si15 2.41"}, "loewdin_charges_e": {"Si15": 1.22, "C30": -1.01, "B223": 0.31, "C224": -0.61, "mean of all atoms": 0.04}, "gap_eV": {"r²SCAN+rVV10": 2.88, "HSE06-D3(BJ)": 3.48}, "dipole_e_Å": -2.14}, {"state": "the path's end", "is": "a minimum", "energy_eV": -2.49, "lengths_Å": {"B223–C30": 1.62, "C224–Si15": 1.88, "B223–C224": 3.11}, "stiff_vibrations_per_cm": [1450, 1453, 3032, 3109, 3122], "bonded_neighbours_Å": {"Si15": "C224 1.88, C31 1.88, C27 1.90, C30 1.91", "C30": "B223 1.62, Si14 1.89, Si15 1.91, Si46 1.94", "B223": "C228 1.59, C232 1.59, C30 1.62", "C224": "H226 1.09, H227 1.09, H225 1.09, Si15 1.88"}, "loewdin_charges_e": {"Si15": 1.14, "C30": -0.84, "B223": 0.33, "C224": -0.76, "mean of all atoms": 0.04}, "gap_eV": {"r²SCAN+rVV10": 3.34, "HSE06-D3(BJ)": 3.96}, "dipole_e_Å": -2.22}]}, "structures": {"about": "Positions in Å of the reacting groups and the atoms that hold them, with the vacuum along +z. The slab is periodic in its plane, so two bonded atoms may be printed a cell apart. The minima and saddles are r²SCAN+rVV10's.", "the path's start": "Si14 3.11 8.79 12.73; Si15 6.09 8.81 12.45; C27 6.16 6.99 12.16; C30 4.60 9.65 12.12; C31 7.69 9.64 12.11; Si46 4.61 9.77 10.29; B223 5.77 10.70 15.19; C224 6.00 9.15 15.30; H225 5.12 8.52 15.11; H226 6.89 8.74 14.79; H227 6.24 8.98 16.36; C228 6.98 11.67 14.95; H229 7.94 11.20 14.72; H230 6.75 12.40 14.16; H231 7.12 12.28 15.85; C232 4.35 11.31 15.44; H233 4.37 12.30 15.88; H234 3.91 11.42 14.44; H235 3.67 10.66 16.00", "the saddle": "Si14 3.10 8.77 12.72; Si15 6.09 8.83 12.53; C27 6.16 7.00 12.17; C30 4.60 9.67 12.16; C31 7.69 9.63 12.10; Si46 4.61 9.78 10.30; B223 5.28 10.67 14.41; C224 5.80 9.22 14.90; H225 5.06 8.42 14.98; H226 6.75 8.78 14.51; H227 6.15 9.41 15.92; C228 6.36 11.83 14.33; H229 7.38 11.57 14.04; H230 6.03 12.69 13.75; H231 6.44 12.18 15.37; C232 3.86 11.18 14.89; H233 4.01 11.64 15.88; H234 3.50 11.99 14.25; H235 3.07 10.44 15.01", "the path's end": "Si14 3.05 8.75 12.75; Si15 6.15 8.79 12.81; C27 6.14 7.01 12.14; C30 4.59 9.75 12.27; C31 7.69 9.61 12.11; Si46 4.61 9.78 10.33; B223 4.53 10.98 13.32; C224 6.23 8.75 14.69; H225 5.23 8.64 15.12; H226 6.83 7.91 15.04; H227 6.67 9.66 15.08; C228 5.73 11.89 13.83; H229 6.74 11.74 13.47; H230 5.47 12.93 13.62; H231 5.75 11.84 14.93; C232 3.30 11.31 14.27; H233 3.59 10.94 15.27; H234 3.23 12.40 14.39; H235 2.30 10.93 14.09"}, "run_times": ["relaxations with the learned potential PET-MAD and D3(BJ) (222 atoms): 56 s on 8 vCPUs (AMD EPYC).", "search for the step's paths with the learned potential PET-MAD and D3(BJ) (235 atoms): 6,283 s on 16 vCPUs (AMD EPYC).", "r²SCAN+rVV10 relaxation in our DFT code, with the learned potential PET-MAD choosing the steps, 3 runs (222 to 235 atoms): 125 to 549 s each on 16 vCPUs (AMD EPYC, AMD EPYC 9755, Intel Xeon).", "r²SCAN+rVV10 single point in our DFT code, with a search for lower electronic states, 6 runs (222 to 235 atoms): 167 to 336 s each on 16 vCPUs (AMD EPYC, AMD EPYC 9755, Intel Xeon).", "r²SCAN+rVV10 relaxation of a molecule in our DFT code, with the learned potential PET-MAD choosing the steps (13 atoms): 23 s on 8 vCPUs (AMD EPYC).", "r²SCAN+rVV10 single point of a molecule in our DFT code, with a search for lower electronic states (13 atoms): 23 s on 8 vCPUs (AMD EPYC).", "r²SCAN+rVV10 search for saddles and their ends in our DFT code, with the learned potential PET-MAD choosing the steps (235 atoms): 1,007 s on 16 vCPUs (AMD EPYC).", "rev-vdW-DF2 single point of a molecule in our DFT code, with a search for lower electronic states (13 atoms): 14 s on 8 vCPUs (AMD EPYC).", "RPBE single point of a molecule in our DFT code, with a search for lower electronic states (13 atoms): 8 s on 8 vCPUs (AMD EPYC).", "HSE06-D3(BJ) single point of a molecule in our DFT code, with a search for lower electronic states (13 atoms): 18 s on 8 vCPUs (AMD EPYC).", "ωB97M-V single point of a molecule in our DFT code, with a search for lower electronic states (13 atoms): 80 s on 8 vCPUs (AMD EPYC).", "rev-vdW-DF2 single point in our DFT code, with a search for lower electronic states (222 atoms): 130 s on 16 vCPUs (AMD EPYC).", "RPBE single point in our DFT code, with a search for lower electronic states (222 atoms): 99 s on 16 vCPUs (AMD EPYC).", "HSE06-D3(BJ) single point in our DFT code, with a search for lower electronic states (222 atoms): 28 s on one H200.", "ωB97M-V single point in our DFT code, with a search for lower electronic states (222 atoms): 86 s on one H200.", "rev-vdW-DF2 single points on 3 structures in our DFT code, with a search for lower electronic states (235 atoms): 288 s on 16 vCPUs (AMD EPYC).", "RPBE single points on 3 structures in our DFT code, with a search for lower electronic states (235 atoms): 335 s on 16 vCPUs (AMD EPYC).", "HSE06-D3(BJ) single points on 3 structures in our DFT code, with a search for lower electronic states (235 atoms): 6,267 s on 16 vCPUs (AMD EPYC 9755).", "a run of our DFT code that needed more memory (235 atoms): 2,265 s on 16 vCPUs (AMD EPYC 9755).", "ωB97M-V single points on 3 structures in our DFT code, with a search for lower electronic states (235 atoms): 9,702 s on 32 vCPUs (AMD EPYC 9755).", "r²SCAN+rVV10 force constants by finite differences in our DFT code, 4 runs (222 to 235 atoms): 1,219 to 2,478 s each on 16 vCPUs (AMD EPYC, Intel Xeon).", "r²SCAN+rVV10 force constants by finite differences in our DFT code (13 atoms): 209 s on 8 vCPUs (AMD EPYC)."]}